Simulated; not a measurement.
{"formula": "La2IrAgC", "space_group": "P4/mmm", "property": "Bader charges", "method": {"name": "r²SCAN, with Bader's analysis of the density", "program": "our DFT code", "known_error": "In our tests on over 100 crystals, our DFT code's and VASP's mean charges of an element differed by 0.01 e in the median, and by about 0.3 e at most, in perchlorates, where our DFT code's match a calculation with all the electrons."}, "notes": ["A Bader charge is not an oxidation state: in a salt it's usually smaller, and in an alloy it also counts how the atoms share the space.", "Our own script averages the atoms' charges, and gives any maximum of the density on a bond between two like atoms of a non-metal or metalloid to those atoms.", "Electrons between the atoms, as in an electride, count as an atom's unless the density has a maximum there.", "The values leave out spin–orbit coupling."], "values": {"mean_charges_e": {"La": 1.55, "Ir": -0.78, "Ag": -1.03, "C": -1.3}, "mean_basin_volumes_Å3": {"La": 22.4, "Ir": 26.5, "Ag": 29.2, "C": 11.9}}, "structure": {"cell": {"a": 5.396, "c": 3.863}, "sites": [["La", "2e", 0, 0.5, 0.5], ["Ir", "1a", 0, 0, 0], ["Ag", "1c", 0.5, 0.5, 0], ["C", "1b", 0, 0, 0.5]], "relaxed_in": "r²SCAN", "starting_structure": "a calculated one from the Open Quantum Materials Database"}, "ground_state": {"method": "r²SCAN", "program": "our DFT code", "energy_above_hull_meV_per_atom": 0, "magnetic_order": "none"}, "run_times": {"this_property": ["Our DFT code, r²SCAN single point with Bader charges (5 atoms, 784 k-points): 18 s on 4 vCPUs (AMD EPYC)."]}}